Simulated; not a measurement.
{"formula": "CeAu2Si2", "space_group": "I4/mmm", "property": "altermagnetism and spin splitting", "method": {"name": "r²SCAN", "program": "dft", "known_error": "Its classing of a given order agreed with a second analysis for all 137 antiferromagnets in our tests, so it is as sure as the calculated order and structure."}, "notes": ["These values belong to the calculated collinear order, which may well not be the real one, and another order would have others.", "The values leave out spin–orbit coupling.", "The remaining notes are on the crystal's structure and ground state.", "A real form can lie above another if it is made at high pressure or temperature. DFT can also misrank two forms, as r²SCAN puts rutile above anatase, and hcp Co above bcc.", "r²SCAN leaves the 4f electron of trivalent Ce at the Fermi level, which can make an insulator a metal. A partly filled 4f shell has several states in r²SCAN, and a calculation can end in one that is up to 0.1 eV per atom above the lowest.", "r²SCAN can give a metal moments that are too large, or that the real one lacks, and can choose the wrong order."], "caution": "The crystal's structure or ground state is in some doubt; see the notes after the results.", "structure": {"cell": {"a": 4.334, "c": 10.183}, "sites": [["Ce", "2a", 0, 0, 0], ["Au", "4d", 0, 0.5, 0.25], ["Si", "4e", 0, 0, 0.3855]], "relaxed_in": "r²SCAN", "starting_structure": "a measured one from the Crystallography Open Database"}, "values": {"is_altermagnet": false, "largest_spin_moment_within_a_sphere_μB": 0.94}, "measured": ["Measured: ordered moment 1.29 μB (for Ce, 5 K, ordered moment of the A-type antiferromagnet).", "Measured: ordered moment 1.29 μB (for Ce, neutron diffraction)."], "ground_state": {"method": "r²SCAN", "program": "dft", "energy_above_hull_meV_per_atom": 15, "magnetic_order": "antiferromagnetic", "kind_of_order_is_decided_in_this_method": false}, "notes_on_the_results": {"notes": ["In the calculated order, spins are opposed in all of the Ce–Ce pairs at 4.33 Å and in half at 5.94 Å. The real crystal's pattern can be another.", "It isn't an altermagnet, since a translation takes one spin's atoms to the other's, which makes the two spins' bands the same at every k-point. None of the orders that were searched is one.", "The remaining notes are on the crystal's structure and ground state.", "The crystal lies 15 meV per atom above another structure of this formula, one from the Materials Project in space group I4/mmm, which starts out like this one and relaxes to a lower minimum.", "In its magnetic order, a distortion strains the crystal by up to 0.4%, which is averaged out in the structure that is given."]}}